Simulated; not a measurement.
{"formula": "Sc2O3", "space_group": "R-3c", "property": "elastic stiffness", "method": {"name": "r²SCAN, from the stresses under strains of about 1% with the atoms relaxed, at 0 K", "program": "dft", "known_error": "In our tests of r²SCAN on semiconductors and insulators without moments, the bulk modulus was typically 6% from the measured one (167 crystals), and the shear modulus 4%, mostly too high (57)."}, "notes": ["The constants are the independent ones, in Voigt's notation, with x along a and y in the plane of a and b.", "The first three moduli are a polycrystal's, as Hill's means of Reuss's and Voigt's bounds, and they give the sound speeds and the Debye temperature. The hydrostatic bulk modulus is a single crystal's, in the limit of zero pressure. The minimum conductivity is Cahill's estimate of what vibrations alone would carry in the same solid fully disordered, at high temperature, and isn't the crystal's.", "An elastically stable crystal can still have unstable vibrations.", "The remaining notes are on the crystal's structure and ground state.", "The gap in r²SCAN is typically 20 to 30% too narrow, by our tests."], "caution": "The crystal's structure or ground state is in some doubt; see the notes after the results.", "structure": {"cell": {"a": 5.333, "c": 14.222}, "sites": [["Sc", "12c", 0, 0, 0.1441], ["O", "18e", 0.2992, 0, 0.25]], "relaxed_in": "r²SCAN", "starting_structure": "a calculated one from the Materials Project"}, "values": {"bulk_modulus_GPa": 189, "shear_modulus_GPa": 89.2, "young_modulus_GPa": 231, "poisson_ratio": 0.3, "elastically_stable": true, "elastic_constants_GPa": {"C11": 334, "C12": 160, "C13": 119, "C33": 265, "C44": 92.6, "C14": 11.9}, "density_g_per_cm3": 3.92, "hydrostatic_bulk_modulus_GPa": 187, "bulk_modulus_bounds_GPa": [187, 192], "shear_modulus_bounds_GPa": [88.3, 90.1], "universal_anisotropy_index": 0.13, "bulk_over_shear_modulus": 2.12, "young_moduli_along_x_y_z_GPa": [237, 237, 208], "linear_compressibilities_along_x_y_z_per_TPa": [1.43, 1.43, 2.5], "longitudinal_sound_speed_km_per_s": 8.87, "transverse_sound_speed_km_per_s": 4.77, "mean_sound_speed_km_per_s": 5.32, "debye_temperature_K": 699, "minimum_lattice_thermal_conductivity_W_per_m_K": 2.0}, "measured": ["Measured on Sc2O3 (Ia-3): Poisson's ratio 0.288 (polycrystal, 99.8% dense, ultrasonic pulse-echo).", "Measured on Sc2O3 (Ia-3): Young's modulus 228 GPa (polycrystal, 99.8% dense, ultrasonic pulse-echo).", "Measured on Sc2O3 (Ia-3): Young's modulus 221 GPa.", "Measured on Sc2O3 (Ia-3): Young's modulus 241.24 GPa (ceramic, transparent, low porosity).", "Measured on Sc2O3 (Ia-3): bulk modulus 198 GPa (single crystal, equation of state).", "Measured on Sc2O3 (Ia-3): bulk modulus 189 GPa (powder, equation of state).", "Measured on Sc2O3 (Ia-3): bulk modulus 154 GPa.", "Measured on Sc2O3 (cubic, Ia-3): density 3860 kg/m³.", "Measured on Sc2O3 (Ia-3): density 3.864 g/cm³ (powder, given as specific gravity).", "Measured on Sc2O3 (cubic, Ia-3): density 3.86 g/cm³.", "Measured on Sc2O3 (Ia-3): longitudinal speed of sound 8.8 km/s (at room temperature, by ultrasonic pulse-echo, on a polycrystal).", "Measured on Sc2O3 (Ia-3): longitudinal speed of sound 8.803 km/s (polycrystal, 99.8% dense, ultrasonic pulse-echo).", "Measured on Sc2O3 (cubic, Ia-3): shear modulus 90 GPa (293 K).", "Measured on Sc2O3 (Ia-3): shear modulus 90.5 GPa (on a polycrystal).", "Measured on Sc2O3 (Ia-3): shear modulus 90.52 GPa (sonic resonance).", "Measured on Sc2O3 (Ia-3): transverse speed of sound 4.801 km/s (polycrystal, 99.8% dense, ultrasonic pulse-echo).", "Measured on Sc2O3 (Ia-3): transverse speed of sound 4.8 km/s (at room temperature, by ultrasonic pulse-echo, on a polycrystal)."], "ground_state": {"method": "r²SCAN", "program": "dft", "energy_above_hull_meV_per_atom": 37, "magnetic_order": "none"}, "notes_on_the_results": {"notes": ["The remaining notes are on the crystal's structure and ground state.", "The crystal lies 37 meV per atom above another structure of this formula, a measured one (COD 4501808) in space group Ia-3."]}, "run_times": {"this_property": ["r²SCAN relaxation in a fixed cell for the elastic constants, 4 runs (10 atoms, 196 k-points, 4 steps): 11 to 21 s each on 4 vCPUs, summing to 63 s."]}}